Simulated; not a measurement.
{"fragment": "SiCl3I", "formula": "SiCl3I", "face": "ScSi(010)", "about": "Part of a network of reactions for the thermal atomic layer deposition of ScSi on itself. The slab was cut from the crystal at rev-vdW-DF2's lattice (a = 3.975, b = 9.870, c = 3.658 Å), and is 7.6 Å thick, with its lowest 50% of atoms held and Sc and Si outermost. In rev-vdW-DF2 it had the lowest surface energy of 26 endings of 9 low-index faces that aren't polar, each in its smallest cell, at chemical potentials midway between those of the film's equilibria with its two neighbouring solids. In rev-vdW-DF2's tests of this slab with Cl, CO and an adatom, a finer k-mesh than the energies' moved an energy of adsorption by up to 0.01 eV (0.6%), a wider cell (where the site was the same) by 0.007 eV (0.3%), and more held layers by 0.02 eV (1.1%), where the percentages are of those energies' mean size. Its low work function can bring the program's warning of density in the vacuum, but 7.5 Å more vacuum moved the energies of HN(CH₃)₂, CH₃ and Br by at most 0.001 eV (0.1% of their binding).", "method": "Plane-wave PAW DFT. rev-vdW-DF2 made the structures and vibrations, from starts that learned potentials proposed, and r²SCAN+rVV10, optB88-vdW and RPBE are single points on those structures. optB88-vdW is close kin to rev-vdW-DF2, so their agreement shows little, and RPBE has no dispersion, so it binds large fragments too weakly. A star marks what is adsorbed. Each fragment is alone in its cell on a clean face, where a film that grows is crowded and rough. Energies are electronic, with no zero-point energy unless they say so. The slab is Sc32Si32, with its lowest 32 atoms held, in a cell of 1.16 nm² by 27.5 Å, with a dipole correction. Its k-mesh is 2×2 shifted for structures and 3×3 for energies, which are extrapolated from a Gaussian smearing of 0.2 eV. Each energy had a search for lower electronic states. rev-vdW-DF2's also tested for a magnet, and the other methods have spin only where it found one. Free molecules and solids were relaxed in rev-vdW-DF2 too, in cells and meshes of their own, and each method has one cutoff for them and the slab. Atoms count as bonded within 1.22 times the sum of their covalent radii plus 0.1 Å, and hollows of different stacking aren't told apart. Wavenumbers are with the slab held still, so by the reduced mass the stretch of a bond to one of its atoms is too low, by up to about half where that atom is much the lighter.", "search": "The learned potential PET-MAD relaxed 112 starts, which were made by bringing the free molecule down onto the face, so a form that lies behind a barrier isn't among them. It then tried 96 changes to the lowest. Another learned potential relaxed 144 more starts. DFT relaxed 5 of the proposed structures.", "known_errors": ["Against 9 binding energies of H, O and small molecules on Ru, Rh and Ir, derived from measurements, the mean absolute error was 0.33 eV (29% of the mean size) in rev-vdW-DF2, 0.49 (43%) in r²SCAN+rVV10, 0.33 (29%) in optB88-vdW and 0.29 (25%) in RPBE. In rev-vdW-DF2, all of them were too strong. RPBE's error is mostly that of NH₃ and two alkanes, which it binds too weakly or not at all. In rev-vdW-DF2, 7 differences between them of over 0.2 eV (0.61 on average) were 25% off, and 100% had the right sign. So rev-vdW-DF2 missed our pass mark (0.2 eV and 25%, with differences under 50% off and 85% right in sign). Trends between faces are barely tested. No measured case had a halogen, a precursor or a large ligand, or was on Mo or a compound.", "A random 75 early fragments were searched again, about three times as hard and from another seed. In rev-vdW-DF2 that found a state over 0.1 eV lower (3% of a mean formation energy) in 6 of them, by at most 0.8 eV. The larger ones among them had had about 50 to 65 starts on PET-MAD, where later ones have 112."], "first_starts_that_became_something_else_on_PET-MAD": {"SiCl3* + I*": 35, "3 Cl* + I* + Si*": 25, "SiCl2I* + Cl*": 18, "SiCl* + 2 Cl* + I*": 12, "others": 16}, "outcome": "No minimum was found in which it stays whole. In rev-vdW-DF2 the lowest of its starts relaxed to SiCl* + 2 Cl* + I*.", "run_times": ["a search for a fragment's poses with the learned potential PET-MAD (69 atoms): 892 s on 16 vCPUs (Intel Xeon).", "relaxations with a learned potential, and not DFT (69 atoms): 10 s on one shared H100.", "rev-vdW-DF2 relaxation of a slab, 6 runs (64 to 69 atoms): 66 to 609 s each on 16 vCPUs (AMD EPYC, Intel Xeon).", "rev-vdW-DF2 single point on a slab, with a search for lower electronic states, 2 runs (64 atoms): 44 to 457 s each on 16 vCPUs (Intel Xeon).", "r²SCAN+rVV10 single point on a slab, with a search for lower electronic states (64 atoms): 309 s on 16 vCPUs (Intel Xeon).", "optB88-vdW single point on a slab, with a search for lower electronic states (64 atoms): 57 s on 16 vCPUs (Intel Xeon).", "RPBE single point on a slab, with a search for lower electronic states (64 atoms): 38 s on 16 vCPUs (AMD EPYC)."]}